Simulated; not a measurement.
{"formula": "NaBiF4", "space_group": "P4/mmm", "property": "electric field gradients and quadrupole couplings", "method": {"name": "r²SCAN", "program": "dft", "known_error": "In our tests on 74 crystals, 83 quadrupole couplings of various elements lay typically 10% from the measured ones, and within 25% four times in five, though small ones can be far off."}, "notes": ["The gradients are for atoms at rest. Vzz is the tensor's principal value of largest size. A coupling is the size of eQVzz/h, for the isotope's tabulated quadrupole moment Q (Stone, IAEA, INDC(NDS)-0833, 2021, and for Bi arXiv:2503.19488). The gradients are calculated with harder PAW data than usual, which can change the gradients at elements other than Bi by about a tenth.", "Spin–orbit coupling is left out, which can move the gradients at and beside Bi. In our tests it moved some heavy elements' by next to nothing, and Bi's in Bi₂Se₃ by over half.", "The remaining notes are on the crystal's structure and ground state.", "Without spin–orbit coupling, the gap in r²SCAN of a compound of Pb, Bi or Po can be far wider than the real one, as it is in PbTe and Bi₂Te₃.", "With spin–orbit coupling a gap in r²SCAN is usually too narrow, so it needn't be nearer the real one than the gap without."], "values": {"sites": {"Na": {"Vzz_1e21_V_per_m2": -0.065, "asymmetry": 0.0, "isotope": "23Na", "quadrupole_coupling_size_MHz": 0.164, "highest_NQR_line_MHz": 0.082}, "Bi": {"Vzz_1e21_V_per_m2": 6.65, "asymmetry": 0.0, "Vzz_axis": "along c", "isotope": "209Bi", "quadrupole_coupling_size_MHz": 67.9, "highest_NQR_line_MHz": 11.3}, "F": {"Vzz_1e21_V_per_m2": 4.39, "asymmetry": 0.75}}}, "structure": {"cell": {"a": 3.92, "c": 5.537}, "sites": [["Na", "1a", 0, 0, 0], ["Bi", "1d", 0.5, 0.5, 0.5], ["F", "4i", 0, 0.5, 0.2594]], "relaxed_in": "r²SCAN", "starting_structure": "a calculated one, made by putting other elements into a structure from the Materials Project or the Crystallography Open Database and relaxing it with the learned potential PET-OMat"}, "ground_state": {"method": "r²SCAN", "program": "dft", "energy_above_hull_meV_per_atom": 15, "magnetic_order": "none"}, "notes_on_the_results": {"notes": ["By Löwdin's projections, Bi's p orbital along the axis of Vzz holds 0.39 electrons, and the two across it 0.42 each on average. These counts move charge from anions to cations, so they compare only between sites with like neighbours, and to about 0.03 electron. In our tests an imbalance of under 0.2 electron followed the gradient poorly.", "The remaining notes are on the crystal's structure and ground state.", "The crystal lies 15 meV per atom above another structure of this formula, one from our own calculations in space group P3."]}, "run_times": {"this_property": ["r²SCAN single point with electric field gradients (6 atoms, 490 k-points, 800 eV cutoff): 9 s on 4 vCPUs (AMD EPYC).", "r²SCAN single point (6 atoms, 490 k-points): 6 s on 4 vCPUs (AMD EPYC).", "Together these used 60 vCPU-seconds."]}}